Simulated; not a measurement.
{"formula": "C5H4AgN2O6Re", "space_group": "P2_1/c", "property": "spin–orbit splittings at the band edges", "method": {"name": "r²SCAN with spin–orbit coupling", "program": "dft", "known_error": "In our tests on 11 semiconductors with no atom heavier than tellurium, r²SCAN's split-off energies were typically 5% under the measured ones (in Carrier and Wei, arXiv:cond-mat/0403409), while its gaps are usually too narrow, and its spin splittings have had only one test against measurement (Sakano et al., arXiv:1205.3005)."}, "notes": ["The bands, and so the gap, were made self-consistent with spin–orbit coupling, with no atom moved.", "The crystal has an inversion, which with time reversal keeps every level twofold, so no band's spins are split.", "Coordinates of k are in the reciprocal axes of the conventional cell.", "The remaining notes are on the crystal's structure and ground state.", "r²SCAN+rVV10 puts Cu's and Ag's filled d levels too high, so such a compound's gap is typically 0.6 to 1.1 eV too narrow, and can close."], "values": {"r²SCAN_gap_without_the_coupling_eV": 1.6, "r²SCAN_gap_with_the_coupling_eV": 1.58, "valence_top_at": "zone-boundary point k = (0.5, 0, 0)", "conduction_bottom_at": "zone-boundary point k = (0.5, 0, 0)", "valence_spin_splitting_meV": 0, "valence_spin_splitting_coefficient_α_eV_Å": 0, "conduction_spin_splitting_meV": 0, "conduction_spin_splitting_coefficient_α_eV_Å": 0}, "structure": {"cell": {"a": 5.795, "b": 11.776, "c": 14.517, "beta": 110.69}, "sites": [["Ag", "4e", 0.1725, 0.2432, 0.2018], ["Re", "4e", 0.3307, 0.5468, 0.8027], ["C", "4e", 0.0247, 0.7037, 0.028], ["C", "4e", 0.0287, 0.7019, 0.1245], ["C", "4e", 0.3225, 0.1908, 0.9218], ["C", "4e", 0.3264, 0.1896, 0.0179], ["C", "4e", 0.4743, 0.6314, 0.4012], ["O", "4e", 0.0654, 0.0199, 0.2233], ["O", "4e", 0.2455, 0.6489, 0.8702], ["O", "4e", 0.3023, 0.5864, 0.4295], ["O", "4e", 0.4753, 0.6273, 0.3175], ["O", "4e", 0.483, 0.5508, 0.1172], ["O", "4e", 0.4875, 0.6144, 0.7369], ["N", "4e", 0.1441, 0.2448, 0.8505], ["N", "4e", 0.152, 0.242, 0.0429], ["H", "4e", 0.1658, 0.6609, 0.0082], ["H", "4e", 0.1732, 0.6575, 0.1817], ["H", "4e", 0.1675, 0.5553, 0.3702], ["H", "4e", 0.4619, 0.1479, 0.901]], "relaxed_in": "r²SCAN+rVV10", "starting_structure": "a measured one from the Crystallography Open Database"}, "ground_state": {"method": "r²SCAN+rVV10", "program": "dft", "energy_above_hull_meV_per_atom": 213, "magnetic_order": "none"}, "notes_on_the_results": {"notes": ["Without the coupling, neither edge is a threefold level that lies clear of the other bands, so no split-off energy is given."]}, "run_times": {"this_property": ["r²SCAN single point, 2 runs (76 atoms): 9 s (12 k-points) and 33 s (48 k-points) on 16 vCPUs.", "r²SCAN single point with band energies, 3 runs (76 atoms, 12 k-points): from 29 s (bands at 33 k-points) to 64 s (bands at 62 k-points) on 16 vCPUs (Intel Xeon), summing to 2.1 min.", "r²SCAN+SOC single point with band energies (76 atoms, 12 k-points, with a search for the band edges over many further k-points): 54 s on 16 vCPUs (AMD EPYC).", "Together these used 59 vCPU-minutes."]}}